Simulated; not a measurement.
{"formula": "Sr3MgIrO6", "space_group": "R-3c", "property": "phonon spectrum", "method": {"name": "harmonic phonons by finite displacements in r²SCAN", "program": "The DFT code for the forces and phonopy 4.13 for the interpolation, with our own scripts for the force constants and sums", "known_error": "In our tests on crystals that r²SCAN makes magnetic metals, the highest optical frequency at Γ, without any longitudinal shift, was typically 4% from the measured one and at worst 19% (12 crystals), but it gave a stable ferromagnet (hcp Co) a large imaginary mode in two programs."}, "notes": ["The force constants are from frozen waves at 6 distinct wavevectors, on a superlattice that is at least 13 Å across.", "Its magnetic state has less symmetry than its space group, as has any distortion that comes with it, which can split modes, and where it makes two kinds of one named point, the softer is listed.", "The electrons are smeared by 0.15 eV, which weakens any anomaly that comes from the Fermi surface.", "The sums over the modes are given whether or not the crystal survives to each temperature, and leave out anharmonicity, thermal expansion, the electrons' part and the spins' part.", "The k-points can move a metal's low modes far: in our tests a denser mesh raised one by half in one metal, and made a large imaginary one real in another.", "The spectrum is that of this magnetic state, and weak moments that the real metal lacks could hide an instability.", "An instability that the Fermi surface causes between the calculated wavevectors could be missed, as could a weak one to a uniform strain.", "The Debye temperature is that of a Debye spectrum with the same mean frequency, and can lie far from the usual one, which rests on the sound waves.", "The dispersion's lines are in the reciprocal axes of the conventional cell, and run from Γ up to the wave that doubles the primitive cell. A point with * is interpolated, which is least sure for the lowest branches, and can make a real mode imaginary. The moments make some equivalent directions unlike. Each line is only one of those, and its indices don't say which.", "Wavevectors q are in the reciprocal axes of the conventional cell.", "The values leave out spin–orbit coupling.", "The remaining notes are on the crystal's structure and ground state.", "The ground state's two gaps alone don't show whether spin–orbit coupling has inverted the bands.", "The magnetic orders were compared without spin–orbit coupling, which is strong on Ir, and can change which is lowest.", "r²SCAN can choose the wrong magnetic order, or give one to a crystal that really has none."], "caution": "Some of these results are doubtful; see the notes after them.", "structure": {"cell": {"a": 9.643, "c": 11.096}, "sites": [["Sr", "18e", 0.3649, 0, 0.25], ["Mg", "6a", 0, 0, 0.25], ["Ir", "6b", 0, 0, 0], ["O", "36f", 0.0205, 0.1718, 0.3847]], "relaxed_in": "r²SCAN", "starting_structure": "a calculated one from the Materials Project"}, "values": {"has_imaginary_modes": false, "highest_frequency_cm-1": 660, "optical_frequencies_at_gamma_cm-1": [114, 116, 118, 118, 121, 123, 124, 125, 127, 137, 146, 147, 154, 155, 159, 164, 173, 175, 186, 186, 192, 198, 207, 213, 218, 222, 226, 244, 250, 261, 264, 284, 288, 303, 307, 308, 328, 329, 333, 336, 351, 373, 373, 375, 376, 383, 385, 389, 405, 421, 468, 517, 520, 525, 553, 564, 567, 569, 571, 573, 595, 613, 660], "frequencies_at_zone_boundary_cm-1": {"q = (1/2, 0, 1/2)": [69, 69, 82, 82, 110, 110, 121, 121, 132, 132, 136, 136, 141, 141, 144, 144, 148, 148, 160, 160, 183, 183, 189, 189, 199, 199, 208, 208, 217, 217, 245, 245, 270, 270, 280, 280, 312, 312, 327, 327, 335, 335, 357, 357, 362, 362, 367, 367, 388, 388, 394, 394, 447, 447, 533, 533, 543, 543, 551, 551, 574, 574, 587, 587, 640, 640], "q = (0, 1/2, 1)": [80, 85, 91, 98, 100, 103, 111, 119, 121, 130, 135, 137, 139, 143, 147, 150, 162, 162, 163, 167, 173, 173, 173, 177, 181, 194, 207, 214, 216, 235, 237, 253, 270, 277, 282, 284, 298, 300, 313, 318, 332, 345, 351, 360, 366, 375, 376, 378, 379, 383, 396, 411, 423, 453, 515, 520, 548, 554, 555, 559, 579, 585, 589, 599, 620, 636], "q = (0, 0, 3/2)": [104, 104, 107, 107, 111, 111, 121, 121, 124, 124, 131, 131, 136, 136, 140, 140, 164, 164, 167, 167, 169, 169, 179, 179, 183, 183, 206, 206, 212, 212, 240, 240, 260, 260, 297, 297, 314, 314, 321, 321, 344, 344, 346, 346, 362, 362, 377, 377, 390, 390, 394, 394, 443, 443, 533, 533, 554, 554, 556, 556, 580, 580, 605, 605, 612, 612]}, "dispersion_cm-1": {"(ζ, 0, 0)": {"ζ = 0": [0, 0, 0, 114, 116, 118, 118, 121, 123, 124, 125, 127, 137, 146, 147, 153, 155, 159, 164, 173, 175, 186, 186, 192, 198, 207, 213, 218, 222, 226, 244, 250, 261, 264, 284, 288, 303, 307, 308, 328, 329, 333, 336, 351, 373, 373, 375, 376, 383, 385, 389, 405, 421, 468, 517, 520, 525, 553, 564, 567, 569, 571, 573, 595, 613, 660], "ζ = 3/4*": [78, 87, 87, 89, 109, 112, 121, 121, 123, 125, 132, 135, 139, 141, 151, 151, 154, 160, 161, 168, 176, 178, 179, 183, 190, 193, 194, 206, 216, 233, 242, 250, 270, 280, 291, 291, 295, 302, 313, 321, 332, 337, 350, 351, 362, 370, 372, 380, 390, 390, 395, 409, 426, 450, 526, 528, 546, 547, 557, 559, 570, 575, 596, 603, 623, 636], "ζ = 3/2": [80, 85, 91, 98, 100, 103, 111, 119, 121, 130, 135, 137, 139, 143, 147, 150, 162, 162, 163, 167, 173, 173, 173, 177, 181, 194, 207, 214, 216, 235, 237, 253, 270, 277, 282, 284, 298, 300, 313, 318, 332, 345, 351, 360, 366, 375, 376, 378, 379, 383, 396, 411, 423, 453, 515, 520, 548, 554, 555, 559, 579, 585, 589, 599, 620, 636]}, "(ζ, ζ, 0)": {"ζ = 0": [0, 0, 0, 114, 116, 118, 118, 121, 123, 124, 125, 127, 137, 146, 147, 153, 155, 159, 164, 173, 175, 186, 186, 192, 198, 207, 213, 218, 222, 226, 244, 250, 261, 264, 284, 288, 303, 307, 308, 328, 329, 333, 336, 351, 373, 373, 375, 376, 383, 385, 389, 405, 421, 468, 517, 520, 525, 553, 564, 567, 569, 571, 573, 595, 613, 660], "ζ = 1/3*": [62, 69, 90, 99, 107, 111, 118, 118, 121, 129, 132, 133, 136, 140, 142, 153, 156, 163, 165, 170, 171, 178, 184, 187, 190, 193, 207, 207, 215, 234, 243, 251, 268, 278, 285, 291, 296, 310, 317, 318, 334, 336, 344, 356, 358, 367, 374, 378, 388, 391, 392, 409, 425, 456, 523, 530, 537, 545, 555, 563, 568, 573, 593, 605, 618, 645], "ζ = 1/2": [81, 87, 92, 95, 99, 107, 113, 116, 118, 130, 135, 138, 139, 145, 148, 154, 161, 163, 165, 165, 171, 171, 179, 180, 180, 196, 205, 206, 215, 238, 241, 251, 270, 276, 288, 291, 296, 311, 317, 318, 337, 338, 344, 353, 353, 369, 373, 381, 389, 392, 394, 411, 425, 451, 523, 533, 540, 550, 551, 562, 568, 570, 606, 607, 619, 636]}, "(0, 0, ζ)": {"ζ = 0": [0, 0, 0, 114, 116, 118, 118, 121, 123, 124, 125, 127, 137, 146, 147, 153, 155, 159, 164, 173, 175, 186, 186, 192, 198, 207, 213, 218, 222, 226, 244, 250, 261, 264, 284, 288, 303, 307, 308, 328, 329, 333, 336, 351, 373, 373, 375, 376, 383, 385, 389, 405, 421, 468, 517, 520, 525, 553, 564, 567, 569, 571, 573, 595, 613, 660], "ζ = 3/4*": [61, 66, 103, 106, 108, 110, 111, 117, 125, 126, 126, 132, 142, 144, 146, 152, 155, 157, 168, 172, 174, 179, 184, 185, 189, 189, 191, 212, 224, 227, 243, 250, 269, 271, 284, 296, 303, 305, 314, 320, 328, 339, 352, 356, 363, 369, 376, 384, 387, 389, 395, 396, 440, 446, 523, 524, 543, 548, 549, 560, 570, 583, 585, 616, 619, 636], "ζ = 3/2": [104, 104, 107, 107, 111, 111, 121, 121, 124, 124, 131, 131, 136, 136, 140, 140, 164, 164, 167, 167, 169, 169, 179, 179, 183, 183, 206, 206, 212, 212, 240, 240, 260, 260, 297, 297, 314, 314, 321, 321, 344, 344, 346, 346, 362, 362, 377, 377, 390, 390, 394, 394, 443, 443, 533, 533, 554, 554, 556, 556, 580, 580, 605, 605, 612, 612]}}, "density_of_states": {"bin_width_cm-1": 40, "percent_of_modes": [0, 2, 9, 16, 12, 6, 6, 7, 8, 11, 2, 2, 0, 8, 6, 4, 1]}, "mean_frequency_cm-1": 295, "mean_frequency_by_element_cm-1": {"Sr": 145, "Mg": 287, "Ir": 193, "O": 389}, "debye_temperature_of_the_mean_frequency_K": 567, "widest_gap_cm-1": 47, "branch_groups": [{"branches": 52, "range_cm-1": [0, 411], "kinetic_energy_percent": {"O": 44, "Sr": 35, "Mg": 11, "Ir": 10}}, {"branches": 2, "range_cm-1": [421, 468], "kinetic_energy_percent": {"O": 95}}, {"branches": 12, "range_cm-1": [515, 660], "kinetic_energy_percent": {"O": 94}}], "zero_point_energy_meV_per_atom": 54.9, "vibrational_free_energy_meV_per_atom": {"50 K": 55, "100 K": 53, "200 K": 42, "298 K": 23, "600 K": -75, "1000 K": -262}, "vibrational_entropy_J_per_K_mol_atoms": {"50 K": 1.4, "100 K": 5.8, "200 K": 15.1, "298 K": 22.7, "600 K": 38.3, "1000 K": 50.7}, "isochoric_heat_capacity_J_per_K_mol_atoms": {"50 K": 3.5, "100 K": 9.7, "200 K": 17.2, "298 K": 20.6, "600 K": 23.7, "1000 K": 24.5}, "isochoric_specific_heat_at_298_K_J_per_g_K": 0.394, "mean_on_site_force_constant_N_per_m": {"Sr": 119, "Mg": 128, "Ir": 649, "O": 163}, "rms_displacement_along_one_axis_at_298_K_Å": {"Sr": 0.075, "Mg": 0.079, "Ir": 0.055, "O": 0.084}, "rms_displacement_along_one_axis_at_0_K_Å": {"Sr": 0.038, "Mg": 0.052, "Ir": 0.026, "O": 0.057}, "rms_displacement_by_axis_at_298_K_Å": {"Sr": {"c": 0.076, "perpendicular to c": 0.075}, "Mg": {"c": 0.07, "perpendicular to c": 0.084}, "Ir": {"c": 0.052, "perpendicular to c": 0.056}, "O": {"c": 0.082, "perpendicular to c": 0.085}}}, "ground_state": {"method": "r²SCAN", "program": "dft", "energy_above_hull_meV_per_atom": 0, "magnetic_order": "ferromagnetic", "kind_of_order_is_decided_in_this_method": false}, "notes_on_the_results": {"notes": ["The zone's boundary is listed only where a wave doubles the cell. The softest mode there has 49% of its kinetic energy on Sr, 32% on Ir and 15% on O, and moves the atoms mostly perpendicular to c. Sr moves furthest.", "It's calculated as a metal, without LO–TO splitting, so if the real crystal has a gap, the top of each band of modes may be too low.", "The forces are those of its calculated ferromagnetic order at 0 K.", "The remaining notes are on the crystal's structure and ground state.", "The magnetic order is undecided, since the lowest states are too close to rank with confidence.", "A distortion to a lower symmetry strains the crystal by up to 1.1% and shifts atoms by up to 0.05 Å, which is averaged out in the structure that is given.", "Without a U, the gap in r²SCAN of a compound with moments on an open d shell can be several times too narrow."]}, "run_times": {"this_property": ["r²SCAN single point, 161 runs (spin-polarised): from 35 s (22 atoms, 128 k-points) to 6.8 min (44 atoms, 64 k-points) on 16 vCPUs, summing to 5.2 h.", "phonopy, phonon spectrum and thermal properties from given force constants (22 atoms): 2 s on 4 vCPUs (AMD EPYC).", "phonopy, phonon density of states from given force constants (22 atoms): 2 s on 4 vCPUs (AMD EPYC).", "phonopy, phonon dispersion from given force constants (22 atoms): 2 s on 4 vCPUs (AMD EPYC).", "Together these used 84 vCPU-hours."]}}